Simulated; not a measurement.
{"formula": "C13H13NO3S", "space_group": "P-1", "property": "band gap", "method": {"name": "HSE06, without phonons or spin–orbit coupling, but for the values that name the coupling", "program": "dft", "known_error": "In our tests on crystals of molecules or rare-gas atoms, HSE06's gap was 2 to 4.6 eV narrower than our G₀W₀'s and 3.8 narrower than one measured band gap, though 0.3 above one edge of absorption."}, "notes": ["HSE06's band edges were sought on its k-mesh, at points where the ground state's bands lie at or near their edges, and where its own levels pointed to a narrower gap. So a place that symmetry doesn't fix is usually taken from those bands, and is only rough.", "Coordinates of k are in the reciprocal axes of the conventional cell."], "structure": {"cell": {"a": 8.103, "b": 8.698, "c": 8.875, "alpha": 101.6, "beta": 99.91, "gamma": 102.48}, "sites": [["C", "2i", 0.0268, 0.2452, 0.398], ["C", "2i", 0.0396, 0.0945, 0.3189], ["C", "2i", 0.0971, 0.0428, 0.7083], ["C", "2i", 0.1218, 0.7416, 0.5474], ["C", "2i", 0.1312, 0.7583, 0.0474], ["C", "2i", 0.1711, 0.6494, 0.134], ["C", "2i", 0.2447, 0.027, 0.6544], ["C", "2i", 0.2588, 0.8784, 0.5729], ["C", "2i", 0.259, 0.8968, 0.0546], ["C", "2i", 0.3373, 0.6764, 0.2243], ["C", "2i", 0.3597, 0.5325, 0.8007], ["C", "2i", 0.4253, 0.9268, 0.1463], ["C", "2i", 0.4653, 0.8164, 0.231], ["H", "2i", 0.001, 0.7377, 0.9779], ["H", "2i", 0.0739, 0.5423, 0.1347], ["H", "2i", 0.0901, 0.1612, 0.7701], ["H", "2i", 0.1317, 0.625, 0.4832], ["H", "2i", 0.1338, 0.3513, 0.4165], ["H", "2i", 0.1566, 0.0841, 0.279], ["H", "2i", 0.2291, 0.9843, -0.0101], ["H", "2i", 0.2702, 0.4656, 0.6889], ["H", "2i", 0.3229, 0.6418, 0.8513], ["H", "2i", 0.3761, 0.871, 0.5324], ["H", "2i", 0.3647, 0.4553, 0.8833], ["H", "2i", 0.4525, 0.6191, 0.4264], ["H", "2i", 0.4768, 0.9643, 0.8474], ["O", "2i", 0.312, 0.3259, 0.0858], ["O", "2i", 0.3757, 0.1676, 0.6766], ["O", "2i", 0.4452, 0.3144, 0.3559], ["N", "2i", 0.3753, 0.5661, 0.3157], ["S", "2i", 0.4319, 0.4034, 0.2352]], "relaxed_in": "r²SCAN+rVV10", "starting_structure": "a measured one from the Crystallography Open Database"}, "values": {"band_gap_eV": 4.77, "gap_type": "indirect, but nearly direct", "valence_top_at": "zone-boundary point k = (0, 0, 0.5)", "conduction_bottom_at": "near k = (0.44, −0.46, 0.26)", "least_direct_gap_eV": 4.79, "least_direct_gap_at": "near k = (0.43, −0.39, 0.2)", "band_gap_with_spin_orbit_eV": 4.77}, "ground_state": {"method": "r²SCAN+rVV10", "program": "dft", "energy_above_hull_meV_per_atom": 222, "band_gap_eV": 3.96, "magnetic_order": "none"}, "notes_on_the_results": {"notes": ["Spin–orbit coupling doesn't change the gap in r²SCAN on this structure, and so is taken not to change HSE06's.", "The remaining notes are on the crystal's structure and ground state.", "Its volume ends 7% smaller than in the measured structure from which it began. The calculation leaves out thermal and zero-point expansion."]}, "run_times": {"this_property": ["HSE06 single point with band energies (62 atoms, 18 k-points, bands at 8 k-points): 59 s on 32 vCPUs (Intel Xeon).", "r²SCAN single point, 2 runs (62 atoms): 11 s (18 k-points) and 44 s (96 k-points) on 16 vCPUs (Intel Xeon).", "r²SCAN single point with band energies, 3 runs (62 atoms, 18 k-points): from 23 s (bands at 30 k-points) to 45 s (bands at 93 k-points) on 16 vCPUs (Intel Xeon), summing to 95 s.", "r²SCAN+SOC single point with band energies (62 atoms, 18 k-points, with a search for the band edges over many further k-points): 33 s on 16 vCPUs (Intel Xeon).", "Together these used 80 vCPU-minutes.", "Of these, the runs added for a study of the band edges with spin–orbit coupling (methods run: r²SCAN, r²SCAN+SOC) used 49 vCPU-minutes.", "A calculation may also rest on runs that weren't added for it."]}}